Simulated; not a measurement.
{"formula": "TaPt9Cu2", "space_group": "P4/mmm", "property": "optical response and colour of a metal", "method": {"name": "r²SCAN", "program": "dft", "known_error": "In our tests on 21 metals, its reflectance near 633 nm missed the measured one by 4 percentage points in the median, but by 19 to 28 in copper, TiN and AuAl₂, and in an earlier test by 38 in VN."}, "notes": ["The spectrum is that of independent particles, without local fields or spin–orbit coupling. The free electrons' damping isn't calculated, but taken as 0.1 eV. The transitions between bands are smeared by 0.1 eV, and their lifetimes, which would smooth peaks and dips, are left out.", "A reflectance is a flat surface's at normal incidence, and the colour is that of its mirror reflection in daylight. They and ε are means over polarisations. The film is free-standing and has that mean ε, and the sunlight is AM1.5G. The sphere is far smaller than the wavelength, and a value for a range is a mean over photon energy.", "The lowest plasmon is taken as the first energy at which ε₁ rises through zero with an ε₂ under 2, or under 5 if that zero is sharp."], "structure": {"cell": {"a": 3.914, "c": 11.614}, "sites": [["Ta", "1a", 0, 0, 0], ["Pt", "1c", 0.5, 0.5, 0], ["Pt", "2e", 0, 0.5, 0.5], ["Pt", "2h", 0.5, 0.5, 0.3345], ["Pt", "4i", 0, 0.5, 0.1679], ["Cu", "2g", 0, 0, 0.3399]], "relaxed_in": "r²SCAN", "starting_structure": "a calculated one from the Alexandria database"}, "values": {"unscreened_plasma_energy_of_free_electrons_eV": 4.33, "least_unscreened_plasma_energy_over_polarisations_eV": 3.79, "polarisation_of_plasmon_and_onset": "across c", "lowest_plasmon_eV": null, "interband_onset_eV": null, "reflectance_percent": {"450 nm": 63, "550 nm": 68, "633 nm": 67, "650 nm": 67}, "permittivity_at_633_nm": {"ε1": -8.0, "ε2": 39}, "interband_ε2": {"0.5 eV": 92, "0.75 eV": 69, "1 eV": 49, "1.25 eV": 39, "1.5 eV": 32, "2 eV": 37, "3 eV": 14, "5 eV": 6.9}, "plasmonic_quality_−ε1/ε2_at_633_nm": 0.21, "colour_CIELAB": {"L*": 86, "a*": -3, "b*": 4, "C*": 5}, "sunlight_absorbed_by_an_opaque_piece_percent": 33, "daylight_through_a_10_nm_film_percent": 12, "width_of_hyperbolic_range_eV": 0.0, "absorption_of_a_small_sphere_in_water_um2_per_um3": {"400 to 700 nm": 11, "700 to 1350 nm": 3.6}, "mean_interband_ε2_from_800_to_2500_nm": 54}, "ground_state": {"method": "r²SCAN", "program": "dft", "energy_above_hull_meV_per_atom": 26, "magnetic_order": "none"}, "notes_on_the_results": {"notes": ["The free electrons' plasma energy is 4.33 eV (4.6 across c and 3.8 along c). The plasmon is given for light polarised across c, where the crystal conducts best. That polarisation's ε₁ first rises through zero at 1.58 eV, but with an ε₂ of 33 that is too damped to count as a plasmon. That polarisation has no plasmon up to 24 eV.", "For light polarised across c, the ε₂ of the transitions between bands is already over 1 at 0.3 eV, the lowest energy that is looked at, so no onset is given.", "The absorption of a small sphere of it in water has no strong, clear peak between 0.5 and 5 eV, but rises to 77 μm² per μm³ by 5 eV. The sphere's plasmon needs ε₁ near −3.5 and a small ε₂.", "From 7.10 eV to 7.30 eV, ε₁ is negative for one polarisation and positive for another, and that is the widest of several such stretches. But to count as hyperbolic it has to be larger in size than ε₂ in both, and no such range is 0.05 eV wide. Within that stretch it comes nearest at 7.15 eV, where ε is 0.19 + 4.0i across c and −0.17 + 4.0i along c."]}, "run_times": {"this_property": ["r²SCAN single point with independent-particle optics (12 atoms, 324 k-points, 162-point k-mesh for the optics, 214 bands, k·p interpolation between the k-points): 3.6 min on 4 vCPUs (Intel Xeon)."]}}